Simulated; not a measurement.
{"formula": "Zr6TiRh5", "space_group": "Immm", "property": "magnetocrystalline anisotropy and orbital moments", "method": {"name": "r²SCAN with spin–orbit coupling, in the projected form, by second variation, summed by tetrahedra", "program": "dft", "known_error": "On 20 ferromagnetic metals in our tests, given their measured structures and orders, it had the measured easy direction for 16 and the anisotropy constant within a factor of two for 10, but another order can reverse its sign. r²SCAN has no unique form for spins that can tilt. On 60 random magnets with small cells, in the DFT code but with smearing, older PAW data and coarser k-meshes, the spin–orbit part in its multicollinear form, which we trust less, differed from the projected form's by a median of 21%, and had the other sign for 6. In the projected form, second variation came within 10% of self-consistent runs for 56 of the 58 of those that had both."}, "notes": ["The anisotropy is for 0 K, and includes the dipolar energy. We haven't tested the orbital moments against measurements.", "An element's sites are numbered as they come in the structure.", "The remaining notes are on the crystal's structure and ground state.", "r²SCAN can give a metal moments that are too large, or that the real one lacks, and can choose the wrong order."], "caution": "Some of these results are doubtful; see the notes after them.", "structure": {"cell": {"a": 4.636, "b": 6.659, "c": 13.981}, "sites": [["Zr", "4g", 0, 0.2582, 0], ["Zr", "8l", 0, 0.246, 0.3312], ["Ti", "2b", 0, 0.5, 0.5], ["Rh", "2c", 0.5, 0.5, 0], ["Rh", "4i", 0, 0, 0.1581], ["Rh", "4j", 0.5, 0, 0.3271]], "relaxed_in": "r²SCAN", "starting_structure": "a calculated one from the Alexandria database"}, "values": {"anisotropy_constant_MJ_per_m3": 0.013, "anisotropy_energy_meV_per_magnetic_atom": 0.017, "easy_axis": "c", "hard_axis": "b", "direction_is_clear_of_the_k_point_error": false, "spin_magnetisation_T": 0.14, "orbital_moments_μB": {"spins along c": {"Zr1": 0.002, "Ti": -0.025, "Rh1": 0.005, "Rh3": 0.005}, "spins along a": {"Zr1": 0.002, "Ti": -0.026, "Rh1": 0.007, "Rh3": 0.004}}}, "ground_state": {"method": "r²SCAN", "program": "dft", "energy_above_hull_meV_per_atom": 77, "magnetic_order": "ferromagnetic"}, "notes_on_the_results": {"notes": ["Spin–orbit coupling is added to the collinear state by second variation. In r²SCAN the spin moments within atomic spheres are Zr1 0.09, Zr2 0.03, Ti 1.37, Rh1 0.08, Rh2 0.05, Rh3 0.09 μB.", "The easiest direction comes out as c. Spins along a cost 0.0174 meV per magnetic atom more, and along b, the hardest, 0.0430. The barrier between the first two is K = 0.0129 MJ/m³, to within about 0.0164 from the k-points and how they are summed. K is too near its error, so which direction is easier isn't settled.", "In meV per magnetic atom, the energy along a less that along c is made of +0.061 from spin–orbit coupling in second variation with smearing, −0.038 from removing the smearing and −0.006 from the dipolar fields between the atoms (without a sample's shape). Half the change in each element's spin–orbit energy is Zr +0.043, Ti −0.002, Rh +0.017. That splits what two elements cause together equally between them, and would add up to the first part if second order were exact. The shares leave out what removing the smearing adds, so they are at best a rough guide to which element causes the anisotropy.", "Orbital moments are means over a site's atoms, projected on orthogonalised (Löwdin) atomic orbitals, in second variation, and positive where parallel to the atom's spin.", "The anisotropy field 2|K|/M would be 0.236 T and the hardness 0.93, but no field, magnetic hardness or energy product is given as a value, since K's sign isn't settled.", "The dipolar part is summed over the spin density of the run without spin–orbit coupling. It leaves out each atom's field on itself, taking an atom to be all the points that lie nearest to it.", "In its projected form, r²SCAN sees the spin density only along the direction that is being tested, so a tilt of the spins away from that direction has no exchange field.", "The finest k-mesh has 1,944 points. The directions' energies are summed on it by tetrahedra, which have no smearing but converge more slowly with the k-mesh. The density, the spin and orbital moments and the elements' shares have a Gaussian smearing of 0.1 eV. The PAW data and the cutoff, of 495 eV, are the defaults of the DFT code."]}, "run_times": {"this_property": ["r²SCAN single point (12 atoms, 243 k-points, spin-polarised): 25 s on 8 vCPUs (Intel Xeon).", "NumPy and SciPy, dipolar sum over the spin density: 4 s on 8 vCPUs (Intel Xeon).", "r²SCAN single point with force-theorem magnetic anisotropy, continued from the converged state (12 atoms, 243 k-points, 1,944-point k-mesh for the non-self-consistent bands, spin-polarised): 4.1 min on 8 vCPUs (Intel Xeon).", "Together these used 37 vCPU-minutes."]}}